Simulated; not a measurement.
{"formula": "FePdP6", "space_group": "C2/m", "property": "Bader charges", "method": {"name": "r²SCAN, with Bader's analysis of the density", "program": "our DFT code", "known_error": "In our tests on over 100 crystals, our DFT code's and VASP's mean charges of an element differed by 0.01 e in the median, and by about 0.3 e at most, in perchlorates, where our DFT code's match a calculation with all the electrons."}, "notes": ["A Bader charge is not an oxidation state: in a salt it's usually smaller, and in an alloy it also counts how the atoms share the space.", "Our own script averages the atoms' charges, and gives any maximum of the density on a bond between two like atoms of a non-metal or metalloid to those atoms.", "Electrons between the atoms, as in an electride, count as an atom's unless the density has a maximum there.", "The remaining notes are on the crystal's structure and ground state.", "r²SCAN puts the magnetic metals Cr, Fe and Co too low in energy beside many of their compounds, so one that has been made can seem unstable, most of all where that element is among its competing phases."], "values": {"mean_charges_e": {"Fe": 0.35, "Pd": -0.01, "P": -0.06}, "mean_basin_volumes_Å3": {"Fe": 10.3, "Pd": 15.8, "P": 16.2}}, "structure": {"cell": {"a": 11.12, "b": 7.895, "c": 7.911, "beta": 134.63}, "sites": [["Fe", "4e", 0.25, 0.25, 0], ["Pd", "4f", 0.25, 0.25, 0.5], ["P", "4i", 0.1364, 0, 0.2739], ["P", "4i", 0.1464, 0, 0.9891], ["P", "8j", 0.0144, 0.3526, 0.6557], ["P", "8j", 0.1469, 0.3581, 0.1336]], "relaxed_in": "r²SCAN", "starting_structure": "a calculated one from the Alexandria database"}, "ground_state": {"method": "r²SCAN", "program": "our DFT code", "energy_above_hull_meV_per_atom": 24, "magnetic_order": "none"}, "run_times": {"this_property": ["Our DFT code, r²SCAN single point with Bader charges (16 atoms, 392 k-points): 30 s on 16 vCPUs (AMD EPYC)."]}}